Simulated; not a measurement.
{"subject": "Segregation of Mn to the coincidence interface of Ir(111) with two sheets of graphene", "series": ["Guests at the coincidence interface of Ir(111) with two sheets of graphene, in which the guest changes", "Mn at the interfaces of Ir (fcc), in which the other material or the faces that meet changes"], "method": "Plane-wave PAW r²SCAN+rVV10, at a cutoff of 570 eV, with no spin–orbit coupling, zero-point energy or entropy. The periodic cell has 142 sites and one guest for every 0.83 nm² of the interface, 9.8 Å from its images. Its size is fixed, and its second interface, whose atoms are held, is 14.4 Å away across the Ir. The learned potential PET-OMAT proposed forms at the interface from 25 starts. r²SCAN+rVV10 relaxed 7 of those forms, mostly the likeliest to be lowest. The perfect crystal, in a cell of 108 sites, was searched likewise. The starts had the guest both on sites and in holes, and an atom that it replaces goes to the perfect crystal. A guest beside a vacancy wasn't tried, and a large one may lie lower there. Nor was it tried on the sites of the C or inside that, where it may lie lower. Relaxations ran to 0.015 eV/Å, looser than the program's default, on 6 k-points with a Gaussian smearing of 0.25 eV. Each energy is a single point on 36 k-points, at a smearing of 0.15 eV, with a search for lower electronic states, extrapolated to no smearing. In those the program solves a few k-points and interpolates to the rest, which isn't its default, and the search's trials take a coarser mesh. The other cells' meshes are about as dense. The other methods are such single points on r²SCAN+rVV10's lowest structures, scaled to their own volume of Ir: rev-vdW-DF2 (390 eV, lengths × 1.0068) and RPBE+D4 (390 eV, lengths × 0.9969). Neighbours are an element's atoms up to 1.25 times as far as its nearest. A segregation energy is a form's energy less that of the guest's lowest form in the perfect crystal, so a negative one means that the interface binds it. Whether the guest would dissolve or precipitate isn't tested.", "known_errors": "In our tests on 6 cases at interfaces, twice the area moved the lowest segregation energy by 0.04 eV on average (8% of the mean size, and at most 0.11 eV), and the change in the work of separation by 0.07 eV on average (8% of the mean size, and at most 0.18 eV). Harder searches on other potentials found a form over 0.05 eV lower, in the bulk or at the interface, in none of 20 random cases, and on the faces in 4 of 20. None of those tests had a compound wire or SiO2. ", "lab_check": "Too few measurements could be compared to pass or fail our segregation energies at interfaces. Against the only one, a loosely measured enthalpy at Al's interface with Al₂O₃, r²SCAN bound the guest too weakly, by 57% of the measured size.", "clean_interface": {"method": "r²SCAN+rVV10", "surface_cells_of_wire_and_partner": [13, 16], "angle_between_their_shortest_lattice_vectors_deg": 13.9, "wire_strain_percent": 0, "partner_principal_strains_percent": [-0.5, -0.5], "wire_thickness_A": 14.4, "partner_thickness_A": 6.8, "wire_atoms_in_a_full_layer": 13, "wire_atoms_added_at_the_interface": 0, "wires_outer_layers": [{"atoms": 13, "spacing_from_the_partners_first_layer_A": 3.46}], "pairs_across_the_interface": {"Ir-C": {"shortest_A": 3.44}}, "work_of_separation_J_m2": 0.58, "work_of_parting_one_layer_within_the_wire_J_m2": 6.01, "found_by": "learned potentials' searches over translations and the number of the wire's atoms, with the lowest forms relaxed in r²SCAN+rVV10. The orientation and termination were chosen, and the interface was kept sharp."}, "in_the_perfect_crystal": [{"form": "in place of Ir", "r²SCAN+rVV10": {"site_without_the_guest": {"neighbours": "12 Ir at a mean 2.71 Å", "Voronoi_volume_A3": 14.1}, "guest_to_neighbours_A": {"Ir": [2.7, 2.7, 2.7, 2.7, 2.7, 2.7, 2.7, 2.7, 2.7, 2.7, 2.7, 2.7]}, "guest_Voronoi_volume_A3": 13.9, "largest_move_of_the_host_A": 0.01, "guest_Bader_charge_e": 1.0, "guest_Hirshfeld_moment_muB": 3.35}, "rev-vdW-DF2": {"guest_Hirshfeld_moment_muB": 2.6}, "RPBE+D4": {"guest_Hirshfeld_moment_muB": 2.57}}], "at_the_interface": [{"form": "in place of Ir, 3.9 Å from the plane", "such_places_per_nm2": 3.63, "r²SCAN+rVV10": {"site_without_the_guest": {"neighbours": "12 Ir at a mean 2.70 Å", "Voronoi_volume_A3": 13.9}, "guest_to_neighbours_A": {"Ir": [2.65, 2.65, 2.65, 2.7, 2.7, 2.7, 2.7, 2.7, 2.7, 2.7, 2.7, 2.7]}, "guest_Voronoi_volume_A3": 13.7, "largest_move_of_the_host_A": 0.06, "guest_Bader_charge_e": 1.04, "guest_Hirshfeld_moment_muB": 3.4, "segregation_energy_eV": -0.36}, "rev-vdW-DF2": {"guest_Hirshfeld_moment_muB": 2.69}, "RPBE+D4": {"guest_Hirshfeld_moment_muB": 2.67}}, {"form": "in place of Ir, 3.9 Å from the plane (the tightest site)", "such_places_per_nm2": 3.63, "r²SCAN+rVV10": {"site_without_the_guest": {"neighbours": "12 Ir at a mean 2.70 Å", "Voronoi_volume_A3": 13.9}, "guest_to_neighbours_A": {"Ir": [2.65, 2.65, 2.65, 2.7, 2.7, 2.7, 2.7, 2.7, 2.7, 2.7, 2.7, 2.7]}, "guest_Voronoi_volume_A3": 13.7, "largest_move_of_the_host_A": 0.06, "guest_Bader_charge_e": 1.04, "guest_Hirshfeld_moment_muB": 3.41, "segregation_energy_eV": -0.36}}, {"form": "in place of Ir, 3.9 Å from the plane", "such_places_per_nm2": 3.63, "r²SCAN+rVV10": {"site_without_the_guest": {"neighbours": "12 Ir at a mean 2.70 Å", "Voronoi_volume_A3": 13.9}, "guest_to_neighbours_A": {"Ir": [2.65, 2.65, 2.65, 2.7, 2.7, 2.7, 2.7, 2.7, 2.7, 2.7, 2.7, 2.7]}, "guest_Voronoi_volume_A3": 13.7, "largest_move_of_the_host_A": 0.03, "guest_Bader_charge_e": 1.04, "guest_Hirshfeld_moment_muB": 3.41, "segregation_energy_eV": -0.36}}, {"form": "in place of Ir, 3.9 Å from the plane", "such_places_per_nm2": 3.63, "r²SCAN+rVV10": {"site_without_the_guest": {"neighbours": "12 Ir at a mean 2.70 Å", "Voronoi_volume_A3": 13.9}, "guest_to_neighbours_A": {"Ir": [2.65, 2.65, 2.65, 2.7, 2.7, 2.7, 2.7, 2.7, 2.7, 2.7, 2.7, 2.7]}, "guest_Voronoi_volume_A3": 13.7, "largest_move_of_the_host_A": 0.08, "guest_Bader_charge_e": 1.04, "guest_Hirshfeld_moment_muB": 3.41, "segregation_energy_eV": -0.36}}, {"form": "in place of Ir, 3.9 Å from the plane", "such_places_per_nm2": 1.21, "r²SCAN+rVV10": {"site_without_the_guest": {"neighbours": "12 Ir at a mean 2.70 Å", "Voronoi_volume_A3": 13.9}, "guest_to_neighbours_A": {"Ir": [2.65, 2.65, 2.65, 2.7, 2.7, 2.7, 2.7, 2.7, 2.7, 2.7, 2.7, 2.7]}, "guest_Voronoi_volume_A3": 13.7, "largest_move_of_the_host_A": 0.08, "guest_Bader_charge_e": 1.04, "guest_Hirshfeld_moment_muB": 3.41, "segregation_energy_eV": -0.36}}, {"form": "in place of Ir, 1.7 Å from the plane (the roomiest site)", "such_places_per_nm2": 3.63, "r²SCAN+rVV10": {"site_without_the_guest": {"neighbours": "9 Ir at a mean 2.70 Å and 9 C at a mean 3.96 Å", "Voronoi_volume_A3": 17.5}, "guest_to_neighbours_A": {"Ir": [2.74, 2.74, 2.74, 2.74, 2.75, 2.75, 2.8, 2.8, 2.8], "C": [3.45, 3.5, 3.55, 3.65, 3.7, 3.75, 4.1, 4.17, 4.27]}, "guest_Voronoi_volume_A3": 18.1, "largest_move_of_the_host_A": 0.03, "guest_Bader_charge_e": 0.98, "guest_Hirshfeld_moment_muB": 4.0, "segregation_energy_eV": -0.24}}], "lowest_form": {"segregation_energy_eV": {"r²SCAN+rVV10": -0.36, "rev-vdW-DF2": -0.27, "RPBE+D4": -0.29}, "agreement": "The methods agree on the sign. In r²SCAN+rVV10, rev-vdW-DF2 and RPBE+D4 the interface binds the guest. They span 0.09 eV, or 25% of the largest."}, "cohesion": {"method": "The cell is parted between its two materials by 13 Å of vacuum, with a dipole correction, and relaxed. The change in the work of separation is the guest's energy on the faces less that in its lowest form at the interface (Rice and Wang's measure), so a positive one strengthens it and a negative one embrittles it. This is ideal brittle parting, with no plasticity, and it matters only as far as the guest gathers there. r²SCAN+rVV10 relaxed 3 of the potential's forms on the faces. The two materials stay joined at the cell's second interface.", "lab_check": "This sort missed its lab check, of the sign of a guest's effect on adhesion. With the guest in the lowest form that counted on either face, r²SCAN (in some cases r²SCAN+rVV10) had the right sign in 12 of 13 cases where it lowers a measured adhesion, and in 6 of 11 where it raises one (3 of 11 before we found values on oxides' faces unsound, and stopped counting them). With the guest kept on the wire's face those were 9 of 13 and 9 of 11. Most of the measurements are loose, and a bare face can be far more reactive than a real one.", "doubts": ["Some of these results are doubtful; see the notes after them."], "with_the_guest_on_the_face_of_the_wire": {"form": "in place of Ir, 2.2 Å beneath the outermost plane of the face of Ir", "r²SCAN+rVV10": {"site_without_the_guest": {"neighbours": "12 Ir at a mean 2.70 Å", "Voronoi_volume_A3": 13.9}, "guest_to_neighbours_A": {"Ir": [2.65, 2.65, 2.65, 2.7, 2.7, 2.7, 2.7, 2.7, 2.7, 2.7, 2.7, 2.7]}, "guest_Voronoi_volume_A3": 13.7, "largest_move_of_the_host_A": 0.09, "guest_Bader_charge_e": 1.04, "guest_Hirshfeld_moment_muB": 3.4, "change_in_work_function_eV": -0.03, "segregation_energy_eV": -0.36}, "rev-vdW-DF2": {"guest_Hirshfeld_moment_muB": 2.69}, "RPBE+D4": {"guest_Hirshfeld_moment_muB": 2.66}, "change_in_work_of_separation_eV_per_guest": {"r²SCAN+rVV10": 0.0, "rev-vdW-DF2": 0.0, "RPBE+D4": 0.0}, "at_this_coverage": {"r²SCAN+rVV10": {"J_m2": 0.0, "percent_of_the_clean_work": 0.0}}, "agreement": "In r²SCAN+rVV10, rev-vdW-DF2 and RPBE+D4 the value is within 0.05 eV of zero."}, "with_the_guest_on_the_face_of_the_other_material": {"form": "added, 2.0 Å beyond the outermost plane of the face of C", "r²SCAN+rVV10": {"guest_to_neighbours_A": {"C": [2.5, 2.5, 2.5, 2.5, 2.5, 2.5]}, "largest_move_of_the_host_A": 0.16, "guest_Bader_charge_e": 0.66, "guest_Hirshfeld_moment_muB": 5.51, "change_in_work_function_eV": -1.01, "segregation_energy_eV": 3.87}, "rev-vdW-DF2": {"guest_Hirshfeld_moment_muB": 5.28}, "RPBE+D4": {"guest_Hirshfeld_moment_muB": 5.3}, "change_in_work_of_separation_eV_per_guest": {"r²SCAN+rVV10": 4.23, "rev-vdW-DF2": 4.51, "RPBE+D4": 4.24}, "at_this_coverage": {"r²SCAN+rVV10": {"J_m2": 0.82, "percent_of_the_clean_work": 141.2}}, "agreement": "The methods agree on the sign. In r²SCAN+rVV10, rev-vdW-DF2 and RPBE+D4 it raises the work of this parting, which isn't the easiest. They span 0.28 eV, or 6% of the largest."}, "notes_on_the_results": {"doubts": ["In RPBE+D4, on the faces, the program questioned a state or an energy (dispersion_reference_change)."]}}, "structure": {"about": "The lowest form at the interface, relaxed in r²SCAN+rVV10, in Å, from the guest outwards. The interface is normal to z.", "cell": [[9.488, 2.348, 0.0], [-6.777, 7.043, 0.0], [0.0, 0.0, 21.22]], "atoms": "Mn 0.00 0.00 0.00; Ir 1.33 -0.78 2.15; Ir 0.01 1.55 2.15; Ir -1.34 -0.76 2.15; Ir -1.35 -2.33 0.00; Ir 2.70 -0.01 0.00; Ir -2.70 0.01 0.00; Ir -1.34 2.34 0.00; Ir 1.36 2.33 0.00; Ir 1.34 -2.34 0.00; Ir 0.00 -1.56 -2.20; Ir 1.36 0.78 -2.20; Ir -1.35 0.78 -2.20; Ir 2.70 1.55 2.16; Ir 0.00 -3.12 2.16; Ir -2.70 1.57 2.16; Ir 2.70 -1.56 -2.20; Ir -2.70 -1.56 -2.20; Ir 0.00 3.12 -2.20; Ir 2.71 -3.13 2.16; Ir -4.07 -0.78 2.16; Ir 1.36 3.92 2.16; Ir 4.07 -0.78 2.16; Ir -2.71 -3.14 2.17; Ir -1.36 3.92 2.17; Ir 4.06 -2.34 0.00; Ir -4.06 2.34 -0.01; Ir -1.36 -3.91 -2.20; Ir 4.07 0.78 -2.20; Ir 1.36 -3.91 -2.20; Ir -2.71 3.13 -2.20; Ir -4.07 0.78 -2.20; Ir 2.71 3.13 -2.20; Ir 1.35 -0.78 -4.43; Ir -1.35 -0.78 -4.43; Ir 0.00 1.56 -4.43; Ir 0.00 -3.13 -4.43; Ir 2.71 1.57 -4.43; Ir -2.71 1.57 -4.43; Ir -5.43 0.00 -0.01; Ir 5.43 0.00 0.00; C 0.38 -0.15 5.65; C -0.98 0.24 5.64; C 0.72 -1.52 5.63; C 1.39 0.82 5.66; C -1.32 1.61 5.63; C -1.99 -0.74 5.62; Ir -5.42 1.56 2.16; Ir 5.42 -1.56 -2.20; Ir 2.71 -3.13 -4.43; Ir 4.06 -0.78 -4.43; Ir -4.06 -0.78 -4.43; Ir -2.71 -3.13 -4.43; Ir 1.35 3.91 -4.43; Ir -1.36 3.91 -4.43; C 1.05 2.19 5.65; C -0.30 -2.50 5.62; C -0.30 2.58 5.64; C -1.66 -2.11 5.62; C 2.07 -1.91 5.62; C 2.75 0.43 5.65; C 3.09 -0.94 5.63; C -2.67 2.00 5.61; C -3.35 -0.35 5.61; Ir 0.00 0.00 -6.62; C -3.69 1.02 5.61; C 2.07 3.17 5.64; C 0.04 -3.87 5.61; C -0.64 3.95 5.62; C 3.76 1.41 5.63; C 2.41 -3.28 5.60; C -2.67 -3.09 5.60; Ir 2.71 0.00 -6.63; Ir 1.35 -2.34 -6.63; Ir -1.36 -2.34 -6.63; Ir -1.35 2.35 -6.63; Ir 1.35 2.35 -6.63; Ir -2.71 0.00 -6.63; Ir -6.77 2.35 -0.01; Ir 6.78 -2.36 0.00; Ir -5.42 1.57 -4.43; C -3.01 3.37 5.60; C -4.37 -1.33 5.61; C 4.44 -1.33 5.61; C -5.05 1.41 5.61; C 5.46 -0.35 5.61; C 4.78 -2.70 5.61; Ir -4.06 2.35 -6.62; Ir 4.07 -2.34 -6.63; C -5.38 2.78 5.61; C -6.06 0.43 5.63; Ir -5.43 0.00 -6.62; Ir 5.42 0.00 -6.63; Ir -1.36 0.78 -8.80; Ir 0.00 -1.56 -8.80; Ir 1.35 0.78 -8.80; C -1.02 0.20 8.97; C 0.00 1.18 8.98; C -0.68 -1.17 8.97; C 1.35 0.78 8.99; C 0.68 -1.56 8.97; C 1.69 -0.59 8.98; C -2.37 0.59 8.95; C -0.34 2.54 8.97; C 7.15 -2.11 5.62; Ir 2.71 -1.56 -8.80; Ir 0.00 3.13 -8.80; Ir -2.71 -1.56 -8.80; C -1.70 -2.15 8.97; C 2.37 1.76 8.98; C 1.02 -2.93 8.95; C 3.05 -0.98 8.97; C -2.71 1.96 8.93; C -1.70 2.94 8.95; C -3.39 -0.39 8.95; C -3.05 -1.76 8.97; C 0.68 3.52 8.97; C 2.03 3.13 8.97; Ir 1.36 -3.91 -8.80; Ir -2.71 3.13 -8.80; Ir -4.07 0.78 -8.80; Ir -1.36 -3.91 -8.80; Ir 4.06 0.79 -8.80; Ir 2.71 3.13 -8.80; C -1.36 -3.52 8.97; Ir 6.78 -2.35 -6.63; Ir -6.78 2.35 -6.62; C 0.00 -3.91 8.95; C 3.73 1.37 8.97; C 2.37 -3.33 8.93; C -7.76 2.19 5.62; C 3.39 -2.35 8.95; C 4.07 0.00 8.97; C -4.07 2.35 8.92; C -4.74 0.00 8.95; C -5.08 1.37 8.93; Ir 5.42 -1.57 -8.80; C 5.42 -0.39 8.97; C 4.74 -2.74 8.95; C 5.76 -1.76 8.97; C -6.44 1.76 8.95; C 7.12 -2.15 8.97"}, "run_times": ["r²SCAN+rVV10 stresses of the perfect crystal, for its lattice, in the DFT code (1 atoms): 8 s on 16 vCPUs (AMD EPYC).", "relaxations with the learned potential PET-OMAT, which propose the guest's sites, 3 runs (108 to 142 atoms): 72 to 80 s each on 16 vCPUs (AMD EPYC, Intel Xeon).", "r²SCAN+rVV10 relaxation, 3 runs (108 to 142 atoms): 337 to 691 s each on 8 vCPUs (AMD EPYC, Intel Xeon).", "r²SCAN+rVV10 relaxation, 13 runs (108 to 143 atoms): 182 to 2,765 s each on 16 vCPUs (AMD EPYC, AMD EPYC 9755, Intel Xeon).", "r²SCAN+rVV10 single point, with a search for lower electronic states, in the DFT code, 3 runs (108 to 142 atoms): 481 to 1,037 s each on 16 vCPUs (AMD EPYC, Intel Xeon).", "rev-vdW-DF2 stresses of the perfect crystal, for its lattice, in the DFT code (1 atoms): 9 s on 16 vCPUs (AMD EPYC).", "rev-vdW-DF2 single point, with a search for lower electronic states, in the DFT code, 2 runs (108 to 142 atoms): 140 to 197 s each on 16 vCPUs (AMD EPYC).", "rev-vdW-DF2 single point, with a search for lower electronic states, in the DFT code, 3 runs (108 to 142 atoms): 17 to 24 s each on one H200.", "RPBE+D4 stresses of the perfect crystal, for its lattice, in the DFT code (1 atoms): 8 s on 16 vCPUs (AMD EPYC).", "RPBE+D4 single point, with a search for lower electronic states, in the DFT code, 2 runs (108 to 142 atoms): 131 to 735 s each on 16 vCPUs (AMD EPYC, Intel Xeon).", "RPBE+D4 single point, with a search for lower electronic states, in the DFT code, 3 runs (108 to 142 atoms): 20 to 22 s each on one H200.", "r²SCAN+rVV10 single point, with a search for lower electronic states, in the DFT code, 9 runs (142 to 143 atoms): 232 to 805 s each on 32 vCPUs (AMD EPYC, Intel Xeon).", "r²SCAN+rVV10 relaxation (142 atoms): 42 s on one H200.", "r²SCAN+rVV10 single point, with a search for lower electronic states, in the DFT code (142 atoms): 64 s on one H200.", "rev-vdW-DF2 single point, with a search for lower electronic states, in the DFT code, 2 runs (142 to 143 atoms): 24 to 45 s each on one H100.", "RPBE+D4 single point, with a search for lower electronic states, in the DFT code, 2 runs (142 to 143 atoms): 22 to 80 s each on one H100."]}